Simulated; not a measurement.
{"formula": "Na3SbO3", "space_group": "I-43m", "property": "effective masses", "method": {"name": "r²SCAN without spin–orbit coupling or phonons, as the bare bands' conductivity masses, averaged over each edge's carriers at 300 K", "program": "The DFT code and BoltzTraP2 26.3.1"}, "notes": ["The distance to the next band is the least at one k-point, among the states within 0.1 eV of the edge.", "Spin–orbit coupling on its heavy atoms can change the masses markedly.", "Coordinates of k are in the reciprocal axes of the conventional cell.", "The remaining notes are on the crystal's structure and ground state.", "The gap in r²SCAN is typically 20 to 30% too narrow, by our tests."], "caution": "Some of these results are doubtful; see the notes after them.", "structure": {"cell": {"a": 9.465}, "sites": [["Na", "24g", 0.1216, 0.1216, 0.3972], ["Sb", "8c", 0.3547, 0.3547, 0.3547], ["O", "24g", 0.1304, 0.1304, 0.6486]], "relaxed_in": "r²SCAN", "starting_structure": "a calculated one from the Materials Project"}, "values": {"electron_mass_mₑ": 6.2, "electron_density_of_states_mass_mₑ": 13, "effective_density_of_conduction_states_at_300_K_per_cm3": 1.2e+21, "conduction_bottom_at": "near k = (0.72, 0.28, 0.28)", "distance_to_the_next_conduction_band_eV": 0.0, "hole_mass_mₑ": 6.6, "hole_density_of_states_mass_mₑ": 19, "effective_density_of_valence_states_at_300_K_per_cm3": 2e+21, "valence_top_at": "Γ", "distance_to_the_next_valence_band_eV": 0.0}, "ground_state": {"method": "r²SCAN", "program": "dft", "energy_above_hull_meV_per_atom": 0, "magnetic_order": "none"}, "notes_on_the_results": {"notes": ["Three bands meet at the valence top, to within 5 meV."], "on_the_method": {"known_error": "We have no test on bands as narrow as its electrons' and holes', whose masses depend strongly on the functional, and whose real carriers often hop as small polarons."}}, "run_times": {"this_property": ["r²SCAN single point with band energies, 2 runs (28 atoms, 3×3×3 k-mesh): 14 s (bands at 2 k-points) and 20 s (bands at 10 k-points) on 4 vCPUs (AMD EPYC).", "r²SCAN single point with band energies, 4 runs (28 atoms, 3×3×3 k-mesh): from 29 s (bands at 69 k-points) to 82 s (bands at 320 k-points) on 16 vCPUs (AMD EPYC), summing to 3.9 min.", "BoltzTraP2, band interpolation and Boltzmann transport (28 atoms, 7 bands, 177 irreducible k-points): 4 s on 4 vCPUs (AMD EPYC).", "Together these used 65 vCPU-minutes."]}}